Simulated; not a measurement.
{"formula": "Y4Zr3O12", "space_group": "P-1", "property": "point defect", "of": {"defect": "Y on Zr's site", "site": ["Zr", "2i", 0.1518, 0.6025, 0.3301]}, "method": {"name": "DD-RSH-CAM supercell at one k-point, with the atoms held where r²SCAN left them after a search in PBEsol, and corrected for its size", "program": "VASP 6.6.1, with our DFT code for the band gap and the permittivities, and pydefect 0.10.1 for the correction", "known_error": "This sort of defect wasn't checked systematically, but donors' levels deeper than 0.1 eV were 0.4 eV from measured ones on average, and anion vacancies' 0.2 eV."}, "notes": ["VASP then ran DD-RSH-CAM on three of the defect's structures and on the perfect cell, with the atoms held. Those are the states that were stable in r²SCAN or might become so, and the hybrid hasn't tested any other charge. The valence-band top is the perfect cell's highest level, moved by r²SCAN's step from its k-point to the true top, and the gap of 7.2 eV is DD-RSH-CAM's by our DFT code. DD-RSH-CAM's share of exact exchange falls from 100% at short range to 24% at long range, which is the inverse of the crystal's electronic permittivity, and is half way between at 0.3 Å. Where a band edge is made of d levels whose shell isn't full, DD-RSH-CAM's gap can be far too wide: by 1 to 3 eV in the monoxides from MnO to NiO (Liu et al., 2020, J. Phys.: Condens. Matter 32, 015502). In our tests it is 0.7 eV too wide in TiO₂, whose shell is empty, and in LiCoO₂, whose cobalt has no moment, it is 6.5 eV where HSE06 gives 4.2.", "This Y has no valence electron left to give once the defect's charge is −1, so at +1 the further holes are on the host's atoms. Only the nearest neighbours are listed, so longer bonds may be left out.", "The remaining notes are on the crystal's structure and ground state.", "The gap in r²SCAN is typically 20 to 30% too narrow, by our tests."], "caution": "Some of these results are doubtful; see the notes after them.", "structure": {"cell": {"a": 6.318, "b": 6.37, "c": 6.552, "alpha": 99.88, "beta": 98.48, "gamma": 99.61}, "sites": [["Y", "2i", 0.3027, 0.1345, 0.6097], ["Y", "2i", 0.3871, 0.6996, 0.8659], ["Zr", "1a", 0, 0, 0], ["Zr", "2i", 0.1518, 0.6025, 0.3301], ["O", "2i", 0.0224, 0.6788, 0.8823], ["O", "2i", 0.0787, 0.9126, 0.3046], ["O", "2i", 0.1716, 0.4303, 0.5746], ["O", "2i", 0.3138, 0.0662, 0.9406], ["O", "2i", 0.4114, 0.8115, 0.5657], ["O", "2i", 0.4137, 0.5837, 0.1795]], "relaxed_in": "r²SCAN", "starting_structure": "a calculated one from the Materials Project"}, "values": {"host_band_gap_eV": 7.16, "stable_charges": [1, -1], "transition_levels": [{"charges": "+1/-1", "above_valence_band_eV": 1.82, "below_conduction_band_eV": 5.34}]}, "ground_state": {"method": "r²SCAN", "program": "our DFT code", "energy_above_hull_meV_per_atom": 0, "magnetic_order": "none"}, "notes_on_the_results": {"notes": ["Charges from +3 to −1 were calculated, in a supercell of 76 atoms whose images lie 9.7 Å apart. There, at one mean-value k-point, away from Γ, VASP relaxed 15 defect structures with PBEsol, and then, with r²SCAN, the best at each charge that the defect held. A relaxation stops, often at its first step in the second functional, once it is predicted to gain under 4 meV more in the first or 8 meV in the second, and that gain is counted. One that runs out of steps may have up to 50 meV left. The size correction (after Kumagai and Oba) uses a static permittivity of 17 to 22 by axis. Of two sites it is on the one that is lowest at a charge of −1, by 0.26 eV in PBEsol. Its other charges were started only there, and on another site its levels may differ.", "As the Fermi level rises through the gap, the defect's charge goes from +1 to −1. (+1/−1) lies 1.82 eV above the valence-band top and 5.34 eV below the conduction-band bottom. It takes more than one electron at once (negative U), and there the charge 0 lies 0.24 eV higher.", "Counting from the valence-band top, the study from r²SCAN's energies, in HSE06's gap of 5.8 eV, has (+1/0) unsettled at 0.59 eV; (0/−1) at 1.00 eV. That puts (0/−1) 4.82 eV below HSE06's conduction-band bottom. That study's energy at a charge of 0 isn't plain r²SCAN's, whose self-interaction tends to spread a carrier. The trapped hole's energy is taken from its orbital, as calculated in the same structure without that carrier.", "At a charge of −1, it has 6 O at 2.19 to 2.31 Å, where Zr had 6 O at 2.06 to 2.21 Å. At a charge of +1, it has 6 O at 2.19 to 2.23 Å, where Zr had 6 O at 2.06 to 2.21 Å, and 2 O atoms have moved 0.8 to 0.9 Å off their sites, and two O have formed a bond of 1.50 Å.", "At a charge of +1, DD-RSH-CAM leaves a force of 1.2 eV/Å, net of any in the perfect cell, on an atom, so that state might gain up to some tenths of an eV by relaxing. With self-interaction taken out, the study in r²SCAN traps a hole 1.00 eV from the valence-band top, at a charge of 0. Methods can differ by half an eV or more on such a carrier, even on one structure."]}, "run_times": {"this_property": ["Our DFT code, r²SCAN DFPT permittivity and Born charges with their ground state (19 atoms, 48 k-points, further k-points of its own for the field's response): 25 s on 4 vCPUs (AMD EPYC 9R45).", "Our DFT code, RPA@r²SCAN dielectric matrix at one q-point with its ground state (19 atoms, 2 k-points, 1,051 empty bands, 150 eV screening cutoff): 25 s on 16 vCPUs (AMD EPYC).", "Our DFT code, DD-RSH-CAM single point (19 atoms, 3×3×3 k-mesh): 71 s on 16 vCPUs (Intel Xeon 6975P-C).", "Our DFT code, DD-RSH-CAM's screened stand-in single point with band energies (19 atoms, 3×3×3 k-mesh, bands at 8 k-points): 2.6 min on 16 vCPUs (Intel Xeon).", "Our DFT code, r²SCAN single point (19 atoms, 48 k-points): 14 s on 4 vCPUs (Intel Xeon).", "Our DFT code, HSE06 single point with band energies (19 atoms, 3×3×3 k-mesh, bands at 8 k-points): 1.9 min on 16 vCPUs (Intel Xeon).", "Our DFT code, r²SCAN single point with band energies (19 atoms, 100 k-points, bands at 4 k-points): 33 s on 4 vCPUs (Intel Xeon Platinum 8488C).", "Our DFT code, r²SCAN DFPT Γ-point phonons, permittivity and Born charges with their ground state (19 atoms, 48 k-points, further k-points of its own for the field's response): 32 s on 16 vCPUs (AMD EPYC).", "pydefect, finite-size charge corrections, 26 runs: 2 to 4 s each on 4 vCPUs (AMD EPYC), summing to 64 s.", "Its runs, timed or not, include those on the perfect crystal, and the semilocal search for the defect's structures."]}}